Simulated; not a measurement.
{"property": "capture of carriers at a defect's level", "host": "β-Si₃N₄", "formula": "Si3N4", "space_group": "P6_3/m", "defect": "an interstitial Rh", "symbol": "Rh_i", "level": "(+1/0)", "series": ["Capture at the levels of Rh_i in β-Si₃N₄", "Capture at the (+1/0) level of Rh_i in β-Si₃N₄, alone and with a neighbouring defect", "Capture at the (+1/0) level of interstitials in β-Si₃N₄", "Capture at the (+1/0) level of interstitial Rh, in several hosts"], "method": "Every value is calculated by DFT, and not measured, in our plane-wave PAW DFT code. Each is under its method's name: the screened hybrid HSE06; DD-r²SCAN, which is r²SCAN with a share of 1/ε∞ = 0.248 of unscreened exact exchange; the middle-range hybrid HISS; or plain r²SCAN, whose gap is too narrow. The cell has 168 sites, on r²SCAN's lattice, with one mean-value k-point and smooth cutoffs centred on 480 eV (HSE06 and HISS) and 510 eV (DD-r²SCAN and r²SCAN). Each charge's start came from a search of many sites, shapes and spins in r²SCAN and HSE06. HSE06 relaxed those starts. To find two states that a downhill path joins, one charge's structure is then given the other charge and relaxed. Each method relaxed both states at those spins, and followed each along the line through the minima, with closed shells kept unpolarised. Lower electronic states were searched for at both minima's structures, and not at the other points. The points take a looser SCF tolerance than the default, which moved a test's energy by under 0.2 meV. Where the carrier leaves its orbital on the defect, the difference of the two curves is extended as a straight line. Levels have Kumagai and Oba's correction (Phys. Rev. B 89, 195205), and count from that method's own band edges. The ions beyond the cell are added, as a second vibration that a point charge displaces, to the relaxation energies, Huang–Rhys factors, light, barriers and cross-sections. Cross-sections follow Alkauskas, Yan and Van de Walle (Phys. Rev. B 90, 075202), on each method's anharmonic curves. All take HSE06's electron–phonon coupling with the bands within 26 meV of the edge, uncorrected for the cell's charge, and a point charge's Sommerfeld factor at HSE06's harmonic mean mass. That analysis is by our own code. There is no spin–orbit coupling, dispersion term, vibrational entropy or narrowing of the gap by vibrations.", "lab_check": {"result": "This kind missed most of the marks that were set before it was compared with measurements. Only its levels passed. The figures are HSE06's, mostly for Si, Ge and GaN, and no gate oxide or silicon nitride was checked.", "levels": "Passed in HSE06 and DD-r²SCAN, and missed in the other two. 55 of 57 were found, and missed by 0.13 eV on average (10% of the gap), and by up to 0.67. DD-r²SCAN's missed by 0.13, HISS's by 0.18 and r²SCAN's by 0.28. Differences within a host missed by 0.14 eV, which is 90% of their mean size, though those over 0.2 eV had the right sign in 93% of pairs. The only three in oxides (Ga₂O₃ and ZnO) were all about 0.4 eV too shallow (34 to 71% of their depth). HSE06's gaps of GaN and AlN are 8% too narrow, and the other hybrids' 5 to 16% too wide. Oxides' gaps may be further off.", "relaxation_energies": "Missed. 20 were too large by 0.17 eV on average (53% of the measured mean), as an offset and not a factor, and the other hybrids' were larger still. In GaN about 0.07 eV of that comes from how the measured ones are defined. Changes within a host were good to 28%, and those over 0.1 eV had the right sign in 96% of pairs. Ten phonon energies were 37% too low, largely as they leave out the ions beyond the cell.", "light": "Missed. All 16 energies were too low, by 0.45 eV on average (17%; DD-r²SCAN's missed by 12% and HISS's by 11%) and by up to 1.3 in ZnO, though changes over 0.2 eV within a host all had the right sign. Ten widths in GaN were within 11% on average, but their order was unreliable.", "cross_sections": "Missed badly. 30 of 44 got a value. The 16 that release under three times their relaxation energy were off by a median factor of 10, and by up to 10⁵. The other 14 were off by a median factor of about 6,000, and by up to 10¹⁰ or more, nearly all too low, as were all 7 at attractive centres.", "barriers": "Missed. The cross-sections' own had a value for only 11, which missed by 0.02 eV on average, or as much as their size. Of the 16 classical barriers on the curves, 8 were under 0.1 eV, and the rest were 0.12 to 2.3 eV. So a high barrier or a small cross-section here doesn't show that the real capture is slow."}, "known_error": "A random sample, of 69 levels of 25 defects, was repeated in HSE06 in a cell about twice as large, at one k-point. In gaps over 2 eV the levels moved by 0.3% of the gap on average, the relaxation energies by 1.5% of their mean and the barriers by 5% of theirs. In narrower gaps those were 1.3%, 7% and 27%, the last mostly in a few cases. Cross-sections typically moved under twofold, but at worst by over 10⁵ (in Ge). By the later, fuller set of those repeats, about one in nine distances between the minima, and one in seven Huang–Rhys factors, moved by 10% or more. Searching 26 crossings in all coordinates changed their barriers by about 20% of their mean, and lowered 5 by over 0.1 eV. In a small cell, VASP's HSE06 repeated 172 sums of the two relaxation energies to 0.3% of their mean in the wider gaps, and to 0.5% in the narrower. In one more it ended in another electronic state, and was 55% higher. A barrier that rests on an extended curve is rough. Searching 47 defects again, with three times the random moves, found a state that was over 0.1 eV lower at 5 of their 154 stable charges (3%), all in oxides.", "definitions": "Q is the mass-weighted distance along the straight line from the higher charge's minimum (x = 0) to the lower's (x = 1). A charge's relaxation energy is its energy at the other's structure above its own minimum. Its phonon energy is from the cell's curvature along Q about that minimum, and its Huang–Rhys factor counts the phonons in its relaxation. A barrier on the curves is the least classical energy at which the two states meet, with the carrier at its band's edge. Tunnelling or a crossing off the line can make a real activation energy far lower, and a repulsive centre's field adds to it. Marcus's is (released − λ)²/4λ, for the mean relaxation energy λ, where the two are within twofold. A capture is inverted if it releases more than the final charge's relaxation energy. Light's energies are vertical ones, between the level and that band's edge. They're given where they lie in the gap and both charges keep the carrier on the defect, and don't show that it glows. A width is at half height, for a Gaussian. It takes one vibration along the line for all those in the cell, and so is narrower than they would give wherever soft and stiff ones both take part. A cross-section is for direct capture by many phonons alone, into one final structure, and is the coefficient over √(3kT/m), with the density-of-states mass. It leaves out capture through excited or hydrogen-like states, other vibrations, Auger capture and light, so a real one can be far larger. The carrier is taken to be in its band, though many oxides trap holes by themselves. A host's atom between the sites, with an empty site beside it, has sometimes just swung aside by about 1 Å, with its bonds whole. A small v is a vacancy.", "notes_with_values_in_HSE06_unless_they_name_another_method": ["Some of these results are doubtful; see the notes after them."], "band_gap_eV": {"HSE06": 5.77, "DD-r²SCAN": 6.95, "HISS": 6.62, "r²SCAN": 4.99}, "level_above_valence_band_eV": {"HSE06": 3.13, "DD-r²SCAN": 3.89, "HISS": 3.83, "r²SCAN": 2.51}, "distance_between_the_minima_u½Å": {"HSE06": 1.4, "DD-r²SCAN": 3.7, "HISS": 1.28, "r²SCAN": 3.94}, "longest_move_of_an_atom_Å": {"HSE06": 0.21, "DD-r²SCAN": 0.34, "HISS": 0.19, "r²SCAN": 0.36}, "part_of_each_relaxation_energy_from_ions_beyond_the_cell_eV": 0.21, "states": [{"charge": 1, "net_spin_μB": 2, "structure_in_HSE06": "One Rh lies between the sites, with 6 N at 2.46 Å and 6 Si at 2.81 Å. Only an atom's twelve nearest neighbours are counted, and others may be as near as the last.", "relaxation_energy_eV": {"HSE06": 0.84, "DD-r²SCAN": 1.14, "HISS": 0.85, "r²SCAN": 1.12}, "phonon_energy_meV": {"HSE06": 54, "DD-r²SCAN": 25, "HISS": 58, "r²SCAN": 23}, "Huang_Rhys_factor": {"HSE06": 13.0, "DD-r²SCAN": 39.0, "HISS": 13.0, "r²SCAN": 41.0}}, {"charge": 0, "net_spin_μB": 1, "structure_in_HSE06": "One Rh lies between the sites, with 6 N at 2.47 to 2.67 Å and 6 Si at 2.77 to 2.80 Å. Only an atom's twelve nearest neighbours are counted, and others may be as near as the last.", "relaxation_energy_eV": {"HSE06": 0.81, "DD-r²SCAN": 0.83, "HISS": 0.82, "r²SCAN": 0.81}, "phonon_energy_meV": {"HSE06": 51, "DD-r²SCAN": 21, "HISS": 56, "r²SCAN": 20}, "Huang_Rhys_factor": {"HSE06": 13.0, "DD-r²SCAN": 31.0, "HISS": 13.0, "r²SCAN": 31.0}}], "electron_capture": {"reaction": "Rh_i(+1) + e⁻ → Rh_i(0)", "centre": "attractive", "energy_released_eV": {"HSE06": 2.63, "DD-r²SCAN": 3.06, "HISS": 2.79, "r²SCAN": 2.47}, "barrier_rests_on_an_extended_curve_in": "HSE06, HISS and r²SCAN", "barrier_on_the_curves_eV": {"DD-r²SCAN": "not found, as too few points count"}, "Marcus's_barrier_eV": {"HSE06": 0.99, "DD-r²SCAN": 1.09, "HISS": 1.14, "r²SCAN": 0.59}, "emitted_light_eV": {"HSE06": 1.83, "DD-r²SCAN": 2.23, "HISS": 1.97, "r²SCAN": 1.67}, "its_width_at_0_K_eV": {"HSE06": 0.54, "DD-r²SCAN": 0.44, "HISS": 0.56, "r²SCAN": 0.43}, "absorbed_light_that_frees_the_carrier_eV": {"HSE06": 3.48, "DD-r²SCAN": 4.21, "HISS": 3.64, "r²SCAN": 3.6}, "doubts_on_the_cross_section": "In HSE06 the capture releases over three times its relaxation energy, where one vibration gives far too little, and other routes usually take over. The coupling along the line is very weak, as it is where symmetry forbids it, so other vibrations, or a band just past the edge, may carry the capture. An attractive centre often captures much faster through its hydrogen-like states.", "direct_multiphonon_cross_section_at_300_K_cm²": {"HSE06": 2.4e-24, "HISS": "under 1e-24"}, "in_HSE06": {"coupling_eV_per_u½Å": 0.0006, "coupling_taken_at": "Rh_i(0)", "Sommerfeld_factor_at_300_K": 14.0, "coefficient_at_300_K_cm³_per_s": 3.3e-17, "cross_section_cm²": {"150 K": 2.1e-24, "450 K": 5.6e-24}, "its_activation_energy_near_300_K_eV": 0.03}}, "hole_capture": {"reaction": "Rh_i(0) + h⁺ → Rh_i(+1)", "centre": "neutral", "energy_released_eV": {"HSE06": 3.13, "DD-r²SCAN": 3.89, "HISS": 3.83, "r²SCAN": 2.51}, "barrier_rests_on_an_extended_curve_in": "DD-r²SCAN, HISS and r²SCAN", "barrier_on_the_curves_eV": {"HISS": "over 2.5"}, "Marcus's_barrier_eV": {"HSE06": 1.61, "DD-r²SCAN": 2.13, "HISS": "over 2.5", "r²SCAN": 0.62}, "emitted_light_eV": {"HSE06": 2.29, "DD-r²SCAN": 2.74, "HISS": 2.98, "r²SCAN": 1.39}, "its_width_at_0_K_eV": {"HSE06": 0.57, "DD-r²SCAN": 0.53, "HISS": 0.59, "r²SCAN": 0.51}, "absorbed_light_that_frees_the_carrier_eV": {"HSE06": 3.94, "DD-r²SCAN": 4.72, "HISS": 4.66, "r²SCAN": 3.32}, "doubts_on_the_cross_section": "In HSE06 the capture releases over three times its relaxation energy, where one vibration gives far too little, and other routes usually take over.", "direct_multiphonon_cross_section_at_300_K_cm²": {"HSE06": "under 1e-24", "HISS": "under 1e-24"}, "in_HSE06": {"coupling_eV_per_u½Å": 0.0026, "coupling_taken_at": "Rh_i(+1)", "Sommerfeld_factor_at_300_K": 1.0}}, "agreement_between_methods": {"the_level_lies": {"in the gap's upper half": "HSE06, DD-r²SCAN, HISS and r²SCAN"}, "the_lower_barrier_on_the_curves_is": {"the electron's": "HSE06 and HISS", "the hole's": "r²SCAN"}, "the_electron's_capture_is": {"inverted": "HSE06, DD-r²SCAN, HISS and r²SCAN"}, "the_hole's_capture_is": {"inverted": "HSE06, DD-r²SCAN, HISS and r²SCAN"}, "range_of_λ_among_the_hybrids_as_percent_of_its_mean": 18}, "atoms_in_HSE06": {"orbital_that_takes_the_carrier": "By Löwdin's projections at x = 0.5 and one k-point, which can make like atoms differ, it has 82% on Rh1 (mostly d), 5% on N3 (mostly p) and 5% on N1 (mostly p), and 0% on the half of the atoms that is furthest from the defect.", "bonds_and_near_distances_that_change_most_Å_from_+1_to_0": ["N3–Rh1 2.459 → 2.667", "N1–Rh1 2.459 → 2.664", "Si2–N3 1.759 → 1.731", "Si3–N1 1.759 → 1.731", "N2–Rh1 2.459 → 2.486", "N4–Rh1 2.460 → 2.484"], "columns": "atom | place at x = 0, in Å from the defect's middle | move to x = 1, in Å | moments at x = 0 and 1, in μB | Bader charges likewise", "nearest_atoms": ["Rh1 | 0.00 0.00 0.00 | 0.00 0.00 0.00 | 1.59 0.86 | 0.50 0.01", "N1 | 0.99 -2.13 -0.73 | 0.10 -0.18 -0.02 | 0.05 -0.01 | -2.34 -2.38", "N2 | 1.34 1.93 -0.73 | 0.00 0.03 0.00 | 0.05 0.03 | -2.34 -2.37", "N3 | -0.99 2.13 0.73 | -0.10 0.19 0.02 | 0.05 -0.01 | -2.34 -2.38", "N4 | -1.34 -1.93 0.73 | 0.00 -0.03 0.00 | 0.05 0.03 | -2.34 -2.36", "Si1 | -2.46 1.15 0.75 | 0.05 0.01 0.00 | 0.01 0.00 | 3.18 3.17", "Si2 | -0.20 2.68 2.20 | -0.02 0.03 -0.01 | 0.00 0.00 | 3.19 3.19", "Si3 | 0.20 -2.68 -2.20 | 0.02 -0.03 0.01 | 0.00 0.00 | 3.19 3.19"]}, "curves_in_HSE06": {"columns": "x | Q in u½Å | the cell's energy in eV above its own minimum, of Rh_i(+1) | of Rh_i(0). Brackets mark a point that the curve leaves out, as one charge's electrons are changing their state there or before it, and a dash one that wasn't obtained.", "points": ["-1.86 | -2.59 | 2.620 | –", "-1.39 | -1.94 | 1.415 | –", "-0.93 | -1.30 | 0.612 | –", "-0.46 | -0.64 | 0.147 | (1.086)", "0.00 | 0.00 | 0.000 | 0.601", "0.25 | 0.35 | 0.041 | 0.342", "0.50 | 0.70 | 0.163 | 0.153", "0.75 | 1.05 | 0.362 | 0.038", "1.00 | 1.40 | 0.637 | 0.000", "1.48 | 2.06 | 1.363 | 0.142", "1.98 | 2.76 | 2.399 | 0.604", "2.48 | 3.47 | 3.717 | 1.406", "3.01 | 4.20 | (5.380) | 2.606"]}, "host_crystal": {"primitive_cell_Å": ["0.0000 0.0000 -2.9061", "3.8027 -6.5865 0.0000", "-7.6055 0.0000 0.0000"], "supercell_matrix": [[0, 2, 1], [0, 1, -1], [-4, -1, 0]], "nearest_image_Å": 13.2, "means_over_directions_in_r²SCAN": {"optical_permittivity": 4.02, "static_permittivity": 7.75, "mean_longitudinal_optical_phonon_meV": 130}, "masses_of_one_band_and_valley_in_HSE06": {"electron": {"density_of_states": 0.71, "harmonic_mean": 0.47}, "hole": {"density_of_states": 1.0, "harmonic_mean": 0.96}}}, "notes_on_the_results": {"notes_with_values_in_HSE06_unless_they_name_another_method": ["In DD-r²SCAN and r²SCAN an atom ended over 0.25 Å from its start, so the values are for another structure than HSE06's."]}, "run_times": ["HSE06 relaxation and search for lower electronic states in our DFT code, 3 runs (169 atoms): 22 to 37 s each on one H200.", "HSE06 in our DFT code: both charges' relaxations, the points of both curves, and the searches for lower electronic states (169 atoms): 217 s on one H200.", "HSE06 relaxation of the perfect supercell, and band edges in the primitive cell, in our DFT code (168 atoms): 27 s on one H200.", "HSE06 electron–phonon couplings with the band edges in our DFT code (169 atoms): 119 s on one H200.", "DD-r²SCAN in our DFT code: both charges' relaxations, the points of both curves, and the searches for lower electronic states (169 atoms): 257 s on one H200.", "DD-r²SCAN relaxation of the perfect supercell, and band edges in the primitive cell, in our DFT code (168 atoms): 17 s on one H200.", "HISS in our DFT code: both charges' relaxations, the points of both curves, and the searches for lower electronic states (169 atoms): 336 s on one H200.", "HISS relaxation of the perfect supercell, and band edges in the primitive cell, in our DFT code (168 atoms): 37 s on one H200.", "r²SCAN in our DFT code: both charges' relaxations, the points of both curves, and the searches for lower electronic states (169 atoms): 674 s on 32 vCPUs (AMD EPYC).", "r²SCAN relaxation of the perfect supercell, and band edges in the primitive cell, in our DFT code (168 atoms): 12 s on 32 vCPUs (AMD EPYC)."]}